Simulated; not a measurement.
{"formula": "BaTm2ZnO5", "space_group": "Pnma", "property": "formation and cohesive energy", "units": {"formation energy": "eV per atom"}, "notes": ["The measured volume is a single paper's, mostly at room temperature, and other papers' can differ from it by 1 or 2%.", "These energies are for 0 K, without zero-point motion, and without spin–orbit coupling unless their method names it.", "The starting structure is a measured one from the Crystallography Open Database, with 36 atoms in the primitive cell.", "Our PAW files hold the 4f electrons of Tm in the core, as those of a trivalent ion, so its 4f moments and levels are left out unless a method treats that shell by name.", "A method without structure_from relaxed the crystal itself. Its time sums all of its runs on this crystal, with any search of magnetic orders. A method with structure_from starts from that ground state, whose runs its time leaves out, and so does one with relaxed_again_from, which then relaxes the crystal by its own method. Runs on elements and free atoms, which many crystals share, are mostly left out too. Machines differ, so like runs' times can differ severalfold. K-points are counted before symmetry."], "calculated": {"the local density approximation": [{"method": "LDA", "program": "dft", "notes": ["Its PAW files were made for PBE, and in tests two programs' LDA formation energies typically differed by 0.01 eV per atom, and by 0.02 in oxides."], "values": {"formation energy": -3.306}, "volume_above_measured_percent": -6.8, "vCPU_hours": 0.85, "longest_run": "LDA relaxation (36 atoms, 18 k-points, 8 steps): 73 s on 16 vCPUs (Intel Xeon)"}], "GGAs": [{"method": "BLYP", "program": "dft", "values": {"formation energy": -3.002}, "volume_above_measured_percent": 4.6, "vCPU_hours": 1.1, "longest_run": "BLYP single point (36 atoms, 24 k-points, spin-polarised): 96 s on 4 vCPUs (Intel Xeon)"}, {"method": "PBE", "program": "dft", "values": {"formation energy": -2.902}, "volume_above_measured_percent": 0.8, "vCPU_hours": 1.0, "longest_run": "PBE relaxation (36 atoms, 24 k-points, 9 steps): 66 s on 16 vCPUs (Intel Xeon)"}, {"method": "PBEsol", "program": "dft", "values": {"formation energy": -3.026}, "volume_above_measured_percent": -3.6, "vCPU_hours": 0.93, "longest_run": "PBEsol single point (36 atoms, 24 k-points, spin-polarised): 1.8 min on 4 vCPUs (Intel Xeon)"}, {"method": "revPBE", "program": "dft", "values": {"formation energy": -2.738}, "volume_above_measured_percent": 3.1, "vCPU_hours": 1.2, "longest_run": "revPBE relaxation (36 atoms, 24 k-points, 9 steps): 1.9 min on 16 vCPUs (Intel Xeon)"}, {"method": "RPBE", "program": "dft", "values": {"formation energy": -2.717}, "volume_above_measured_percent": 4.0, "vCPU_hours": 1.1, "longest_run": "RPBE single point (36 atoms, 24 k-points, spin-polarised): 1.8 min on 4 vCPUs (Intel Xeon)"}], "GGAs with dispersion forces": [{"method": "PBE+D3", "program": "dft", "values": {"formation energy": -3.005}, "volume_above_measured_percent": -1.5, "vCPU_hours": 0.91, "longest_run": "PBE+D3 relaxation (36 atoms, 18 k-points, 8 steps): 67 s on 16 vCPUs (Intel Xeon)"}, {"method": "revPBE+D3", "program": "dft", "values": {"formation energy": -2.931}, "volume_above_measured_percent": -1.3, "vCPU_hours": 0.89, "longest_run": "revPBE+D3 relaxation (36 atoms, 24 k-points, 7 steps): 62 s on 16 vCPUs (Intel Xeon)"}], "meta-GGAs": [{"method": "r²SCAN", "program": "dft", "values": {}, "volume_above_measured_percent": -2.1, "vCPU_hours": 0.73, "longest_run": "r²SCAN single point with band energies (36 atoms, 24 k-points, bands at 60 k-points): 33 s on 16 vCPUs (Intel Xeon)"}, {"method": "r²SCAN+D3", "program": "dft", "values": {"formation energy": -3.287}, "volume_above_measured_percent": -3.1, "vCPU_hours": 0.72, "longest_run": "r²SCAN+D3 single point (36 atoms, 24 k-points, spin-polarised): 31 s on 16 vCPUs (Intel Xeon)"}, {"method": "r²SCAN+D4", "program": "dft", "values": {"formation energy": -3.287}, "volume_above_measured_percent": -2.8, "vCPU_hours": 0.7, "longest_run": "r²SCAN+D4 single point (36 atoms, 80 k-points): 36 s on 16 vCPUs (Intel Xeon)"}, {"method": "r²SCAN+rVV10", "program": "dft", "values": {}, "volume_above_measured_percent": -3.2, "vCPU_hours": 0.78, "longest_run": "r²SCAN+rVV10 relaxation (36 atoms, 18 k-points, 6 steps): 31 s on 16 vCPUs (Intel Xeon)"}], "hybrid functionals": [{"method": "B3LYP", "program": "dft", "values": {"formation energy": -3.173}, "volume_above_measured_percent": 1.4, "vCPU_hours": 5.7, "longest_run": "B3LYP relaxation (36 atoms, 8 k-points, 7 steps): 8.9 min on 16 vCPUs (AMD EPYC)"}, {"method": "HSE06", "program": "dft", "values": {"formation energy": -3.03}, "volume_above_measured_percent": -1.9, "vCPU_hours": 3.7, "longest_run": "HSE06 relaxation (36 atoms, 8 k-points, 5 steps): 6.5 min on 16 vCPUs (Intel Xeon)"}, {"method": "HSE06+D3", "program": "dft", "values": {}, "volume_above_measured_percent": -4.8, "vCPU_hours": 3.9, "longest_run": "HSE06+D3 relaxation (36 atoms, 8 k-points, 6 steps): 8.0 min on 16 vCPUs (Intel Xeon)"}, {"method": "HSEsol", "program": "dft", "values": {"formation energy": -3.149}, "volume_above_measured_percent": -4.8, "vCPU_hours": 4.9, "longest_run": "HSEsol relaxation (36 atoms, 8 k-points, 7 steps): 10 min on 16 vCPUs (Intel Xeon)"}, {"method": "PBE0", "program": "dft", "values": {}, "volume_above_measured_percent": -1.9, "vCPU_hours": 4.2, "longest_run": "PBE0 relaxation (36 atoms, 8 k-points, 6 steps): 8.6 min on 16 vCPUs (AMD EPYC)"}, {"method": "r²SCAN0", "program": "dft", "values": {"formation energy": -3.271}, "volume_above_measured_percent": -3.4, "vCPU_hours": 4.4, "longest_run": "r²SCAN0 relaxation (36 atoms, 8 k-points, 6 steps): 10 min on 16 vCPUs (Intel Xeon)"}, {"method": "r²SCANh", "program": "dft", "values": {"formation energy": -3.25}, "volume_above_measured_percent": -2.7, "vCPU_hours": 4.1, "longest_run": "r²SCANh relaxation (36 atoms, 8 k-points, 6 steps): 6.8 min on 16 vCPUs (Intel Xeon)"}]}}